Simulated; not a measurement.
{"formula": "Sr8MgAu2", "space_group": "C2/m", "property": "Mössbauer parameters", "of": {"nucleus": "197Au"}, "method": {"name": "r²SCAN", "program": "dft", "known_error": "Those of linear gold(I) were 11 to 38% too small, and those of square-planar gold(III) up to 1.9 mm/s off, most of all where the measured one is near zero."}, "notes": ["Spin–orbit coupling is left out, which can move the gradients at and beside Au. In our tests it moved some heavy elements' by next to nothing, and Bi's in Bi₂Se₃ by over half.", "The line was fitted to shifts from −1.47 to +2.45 mm/s, so one outside that range may be further off."], "values": {"sites": {"Au": {"isomer_shift_mm_per_s": null, "quadrupole_splitting_mm_per_s": -0.74, "Vzz_1e21_V_per_m2": -6.74, "asymmetry": 0.46, "Vzz_axis": "at 59° to its shortest bond (to Sr)"}}}, "structure": {"cell": {"a": 10.125, "b": 14.625, "c": 6.315, "beta": 103.47}, "sites": [["Sr", "4g", 0, 0.2483, 0], ["Sr", "4i", 0.3789, 0, 0.2043], ["Sr", "8j", 0.1944, 0.133, 0.5877], ["Mg", "2a", 0, 0, 0], ["Au", "4h", 0, 0.3151, 0.5]], "relaxed_in": "r²SCAN", "starting_structure": "a calculated one from the Alexandria database"}, "ground_state": {"method": "r²SCAN", "program": "dft", "energy_above_hull_meV_per_atom": null, "magnetic_order": "none"}, "notes_on_the_results": {"notes": ["The parameters are for atoms at rest. Velocities are for the γ ray of 77.3 keV. The splitting has the sign of eQVzz, for the ground level's tabulated quadrupole moment Q of +547 mb (Stone, IAEA, INDC(NDS)-0833, 2021).", "At Au the isomer shift comes out as +6.74 mm/s.", "By Löwdin's projections in the DFT code, Au's d orbitals hold 9.68 electrons, and dxy + dx²−y² − (dxz + dyz)/2 − dz² is +0.01, with z along the axis of Vzz. These counts move charge from anions to cations, so they compare only between sites with like neighbours, and to about 0.03 electron. A positive imbalance makes Vzz more positive, but uneven p orbitals, which aren't counted, often outweigh it.", "The isomer shift is against a source in Pt, from the density at the nucleus by a straight line that is fitted to the measured shifts of 12 sites. It misses those by nearly a fifth of their range, so the shift isn't given as a value.", "The remaining notes are on the crystal's structure and ground state.", "We don't give the energy above the hull, which is in doubt."]}, "run_times": {"this_property": ["r²SCAN single point with electric field gradients (11 atoms, 441 k-points): 5.0 min on 4 vCPUs (Intel Xeon).", "r²SCAN single point with electric field gradients on a coarser k-mesh as a check (11 atoms, 200 k-points): 70 s on 4 vCPUs (Intel Xeon).", "r²SCAN single point (11 atoms, 200 k-points): 15 s on 16 vCPUs (AMD EPYC).", "Together these used 29 vCPU-minutes."]}}